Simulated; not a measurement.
{"title": "Diffusion of Ga through MoP, by Mo vacancies", "series": ["Ga in conducting borides, oxides and phosphides, on a metal's site", "Guests in MoP, on the Mo site"], "method": "Plane-wave PAW DFT in our DFT code, in a neutral periodic cell of the ideal crystal, of fixed size, at 0 K, with no zero-point energy or spin–orbit coupling. The learned potential PET-OMat-S 1.0 proposed starting structures, and gives none of the values. r²SCAN relaxed them with quicker settings: a 2×2×2 k-mesh, a smearing of 0.2 eV, coarser grids, larger cores for a host's late metals, and plane waves that fade out around 390 eV. r²SCAN's energies are single points at those structures, on a 5×5×5 mesh (interpolated from a coarser one) with that cutoff at 450 eV and a search for lower electronic and magnetic states, and are extrapolated from a smearing of 0.1 eV to none. PBEsol, RPBE and optB86b-vdW gave single points on the coarse mesh, with spin only where r²SCAN has moments and with those structures stretched to each one's own lattice, and take r²SCAN's correction for the mesh.", "search": "The potential found 12 forms and tried 80 paths between them. r²SCAN then made 17 relaxations, screened the saddles that could matter by single points, and made 21 climbing-image elastic bands, from bent starts. No saddle's vibrations were calculated. The search allows one vacancy, within 5.8 Å of the guest, and at most one host atom on a wrong site, so it leaves out clusters of vacancies. This is diffusion through the perfect lattice, while in a real film grain boundaries are often much faster.", "definitions": "The migration barrier is the highest saddle of the lowest path found on which the guest can travel without end, over the defect's lowest form. The pair has to travel as a whole, so the vacancy must also get round the guest, or leave it and come back. A binding energy is positive where the two attract. The activation energies are the highest saddle over the lone guest on its site, with and without the cost of making the vacancy, and hold at low temperature while few guests are paired. But where a vacancy costs less than the binding energy, most guests on these sites are paired in equilibrium, so the one with equilibrium vacancies counts from the pair, and equals the migration barrier. Clusters aren't allowed for. A guest that prefers another sort of site has to pay that difference too. A removed host atom goes to a reservoir at either of two limits. Each is where the host meets that pure element (body-centred cubic Mo; black P) or, if that comes first, where the other element's vacancies cost nothing. Each method has its own limits, which are named as in r²SCAN. These are outer bounds, which ignore antisites, the host's other compounds and any that the guest would form. A relaxation volume is by how much the defect would swell the crystal at a fixed shape (which the bulk modulus also assumes), and directions are on the conventional cell's three axes.", "known_errors": "Against measurements, the main method's activation energies with equilibrium vacancies, taken at a pure element's chemical potential or midway between the two and not at these records' narrower limits, were 51% off on average (2.25 eV, and at worst 101% too high, for Mo in MoSi₂) for 10 cases in TiC, ZrC, NbC, NiAl, MoSi₂, TiSi₂, CoSi₂ and TiN, and 9 were too high. That misses our mark for the values. The other functionals erred alike. The cell's size and the search's limits explain a part. The rest, which wasn't tested, is probably that real samples are off stoichiometry, and diffuse by clusters of defects or along boundaries. So diffusion in a real film may be many decades faster. The barrier wasn't checked apart from the other terms. In tests, a final mesh 1.6 times as dense moved 9 barriers by 0.01 eV on average (0.4% of their size, and 0.03 eV at most), and 21 vacancies' formation energies by 0.03 eV on average (1.4% of their size, and 0.13 eV at most). Cells of twice the size moved 14 barriers by 0.09 eV on average (3.0% of their size, and 0.39 eV at most), and 12 vacancies' formation energies by 0.07 eV on average (2.3% of their size, and 0.29 eV at most). VASP in our DFT code's place moved 7 barriers by 0.01 eV on average (0.3% of their size, and 0.02 eV at most), and 4 vacancies' formation energies by 0.01 eV on average (0.3% of their size, and 0.02 eV at most). The search can miss a lower path or form. Of 53 routes that a test searched again, twice as hard and with other potentials, 4 ended with a saddle or a resting form over 0.1 eV lower, and 2 with one that much higher, by up to 23% of the barrier. Binding energies are less sure in proportion. The denser mesh moved 7 of them by 0.03 eV on average (9% of their size, and 0.06 eV at most), and the larger cells moved 10 by 0.04 eV (10%, and 0.14 eV at most).", "doubts": ["Some of these results are doubtful; see the notes after them."], "host": {"name": "MoP", "structure": "WC type", "space_group": "P-6m2 (187)", "r²SCAN lattice constants, Å": [3.236, 3.236, 3.181], "r²SCAN bulk modulus, GPa": 233, "supercell": "128 sites, at least 12.73 Å from their images", "formation energy, eV per atom": {"r²SCAN": -0.71, "PBEsol": -0.76, "RPBE": -0.63, "optB86b-vdW": -0.69}, "r²SCAN mean Bader charges, e": {"Mo": 0.81, "P": -0.81}, "r²SCAN chemical potentials, in eV from the pure elements'": {"Mo-rich": {"Mo": 0.0, "P": -1.41}, "P-rich": {"Mo": -1.41, "P": 0.0}}}, "values": {"migration barrier, eV": {"r²SCAN": 3.82, "PBEsol": 3.72, "RPBE": 3.53, "optB86b-vdW": 3.64}, "vacancy's formation energy, eV": {"against pure Mo": {"r²SCAN": 2.31, "PBEsol": 2.41, "RPBE": 2.08, "optB86b-vdW": 2.24}, "Mo-rich": {"r²SCAN": 2.31, "PBEsol": 2.41, "RPBE": 2.08, "optB86b-vdW": 2.24}, "P-rich": {"r²SCAN": 0.9, "PBEsol": 0.88, "RPBE": 0.82, "optB86b-vdW": 0.87}}, "activation energy with equilibrium vacancies, eV": {"Mo-rich": {"r²SCAN": 5.62, "PBEsol": 5.8, "RPBE": 5.18, "optB86b-vdW": 5.46}, "P-rich": {"r²SCAN": 4.21, "PBEsol": 4.27, "RPBE": 3.92, "optB86b-vdW": 4.08}}, "binding energy of the lowest pair, eV": {"r²SCAN": 0.51, "PBEsol": 0.33, "RPBE": 0.43, "optB86b-vdW": 0.42}, "activation energy at a fixed concentration of vacancies, eV": {"r²SCAN": 3.31, "PBEsol": 3.39, "RPBE": 3.1, "optB86b-vdW": 3.22}, "r²SCAN binding energy of a pair 5.6 Å apart, partly with the quicker settings, eV": 0.1, "the path's highest hop that moves the guest": {"in which": "an atom of Mo moves 3.38 Å and the guest moves 2.22 Å", "its top over the lowest pair, eV": {"r²SCAN": 3.82, "PBEsol": 3.72, "RPBE": 3.53, "optB86b-vdW": 3.64}}, "directions": "That barrier is for travel within the (0 0 1) plane or any equivalent. A vacancy that goes further than 5.8 Å from the guest wasn't tried, and might open more directions at that barrier.", "migration barrier in all three dimensions (an upper bound), eV": {"r²SCAN": 5.07, "PBEsol": 5.02, "RPBE": 4.76, "optB86b-vdW": 4.95}, "agreement": "r²SCAN, PBEsol, RPBE and optB86b-vdW put the migration barrier from 3.53 to 3.82 eV, a spread of 8% of r²SCAN's value."}, "rates": {"about": "Each is log₁₀ of a rate in s⁻¹, as ν exp(−E/kT) with that functional's energy. ν is 3.5 THz, the frequency in a sine-shaped well of the limiting hop's r²SCAN height, length and mass. That leaves out the entropy and the number of equivalent hops, which can add two or more decades, and an error of 0.1 eV is 0.75 decades at 400 °C.", "one pair's passages over the highest saddle": {"100 °C": {"r²SCAN": -39.1, "PBEsol": -37.7, "RPBE": -35.1, "optB86b-vdW": -36.6}, "400 °C": {"r²SCAN": -16.1, "PBEsol": -15.3, "RPBE": -13.9, "optB86b-vdW": -14.7}, "800 °C": {"r²SCAN": -5.4, "PBEsol": -4.9, "RPBE": -4.0, "optB86b-vdW": -4.6}}}, "the lowest form, in r²SCAN": {"form": "The guest lies off the sites, 1.65 Å from the nearest. Empty sites: Mo (1.6 Å from the guest), Mo (1.7 Å from the guest).", "guest's nearest atoms' distances, Å": {"P": [2.24, 2.24, 2.76, 2.76, 2.76, 2.76], "Mo": [2.49]}, "guest's Bader charge, e": 0.77, "guest's Bader volume, Å³": 12.6, "guest's moment, μB": 0.0, "relaxation volume, Å³": 5.6, "atoms around the guest (x y z from it, Å)": "P 0.01 -1.36 -1.78; P 0.01 -1.36 1.78; Mo 0.01 2.49 0.00; P -1.64 1.51 -1.62; P -1.64 1.51 1.62; P 1.65 1.51 1.62; P 1.65 1.51 -1.62; Mo 0.01 -3.24 0.00"}, "the highest saddle, in r²SCAN": {"on a hop in which": "an atom of Mo moves 3.38 Å and the guest moves 2.22 Å", "guest's nearest atoms' distances, Å": {"P": [2.37, 2.42, 2.43, 2.54, 2.84, 3.0], "Mo": [2.81, 2.84]}, "guest's Bader charge, e": 0.74, "guest's Bader volume, Å³": 12.6, "guest's moment, μB": 0.0, "relaxation volume, Å³": 8.5, "atoms around the guest (x y z from it, Å)": "P 1.60 -0.38 1.71; P 1.32 -0.21 -2.02; P -1.84 -0.35 1.56; P -1.82 -0.31 -1.75; Mo -1.77 -2.18 -0.10; Mo 2.64 -0.98 -0.36; P -0.13 2.43 1.47; P -0.16 2.46 -1.71; Mo -0.16 0.60 3.08; P -0.10 -3.11 1.49; Mo -0.29 0.68 -3.37; Mo -3.43 0.62 -0.10"}, "path": {"about": "Energies here are r²SCAN's with the quicker settings, over form A, which is the lowest with the final ones. These hops can be repeated without end, and each round advances the guest by 2.8 Å along [2 1 0] on average.", "forms": {"A": {"energy, eV": 0.0, "form": "The guest lies off the sites, 1.65 Å from the nearest. Empty sites: Mo (1.6 Å from the guest), Mo (1.7 Å from the guest)."}, "B": {"energy, eV": 3.18, "form": "The guest is on a site of Mo, 0.65 Å from its centre. Empty or shared sites: Mo (3.4 Å from the guest), Mo (3.9 Å from the guest). An atom of Mo (2.5 Å from the guest) lies off the sites, 2.28 Å from an atom of P."}, "C": {"energy, eV": 0.13, "form": "The guest is on a site of Mo, 0.18 Å from its centre. Empty site: Mo (3.1 Å from the guest)."}}, "hops": [{"from": "A", "to": "B", "in which": "the guest moves 2.0 Å and an atom of Mo moves 1.76 Å", "top, eV": 3.54}, {"from": "B", "to": "C", "in which": "an atom of Mo moves 2.01 Å", "top, eV": 3.54}, {"from": "C", "to": "A", "in which": "the guest moves 1.51 Å", "top, eV": 0.17}, {"from": "A", "to": "A", "in which": "an atom of Mo moves 3.38 Å and the guest moves 2.22 Å", "top, eV": 3.75}]}, "notes_on_the_results": {"doubts": ["The final run for another saddle fell 0.07 eV into another electronic or magnetic state, and the atoms weren't relaxed again."]}, "run_times": ["r²SCAN relaxation of the perfect supercell, in our DFT code (128 atoms): 72 s on 16 vCPUs (AMD EPYC).", "r²SCAN single points at the full cutoff, on the fine mesh with a search for lower electronic states, and on the coarse mesh, in our DFT code (128 atoms): 1,116 s on 16 vCPUs (Intel Xeon).", "single points in PBEsol, RPBE, optB86b-vdW, in our DFT code, 2 runs (127 to 128 atoms): 131 to 164 s each on 8 vCPUs (AMD EPYC).", "relaxations of a reference crystal or molecule in each functional, in our DFT code, 8 runs (1 to 8 atoms): 5 to 183 s each on 8 vCPUs (AMD EPYC).", "a search for forms and paths with the learned potential PET-OMat-S 1.0, which only proposes structures (127 atoms): 895 s on 8 vCPUs (AMD EPYC).", "a stretch of the search for the lowest path, which is many r²SCAN relaxations and elastic bands, in our DFT code (127 atoms): 589 s on one H100.", "r²SCAN single points at the full cutoff, on the fine mesh with a search for lower electronic states, and on the coarse mesh, in our DFT code, 6 runs (127 to 128 atoms): 34 to 63 s each on one H100.", "single points in PBEsol, RPBE, optB86b-vdW, in our DFT code, 2 runs (127 to 128 atoms): 30 to 76 s each on one H100.", "a search for single sites' forms with the learned potential PET-OMat-S 1.0, which only proposes structures, 2 runs (127 to 128 atoms): 45 to 412 s each on 4 vCPUs (AMD EPYC, Intel Xeon).", "r²SCAN relaxations of one site, in our DFT code, 2 runs (127 to 128 atoms): 73 to 209 s each on 8 vCPUs (AMD EPYC, AMD EPYC 9755).", "r²SCAN single points at the full cutoff, on the fine mesh with a search for lower electronic states, and on the coarse mesh, in our DFT code (127 atoms): 407 s on 32 vCPUs (AMD EPYC)."]}